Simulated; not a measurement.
{"formula": "Sr3PdCu", "space_group": "P2_1/m", "property": "electric field gradients and quadrupole couplings", "method": {"name": "r²SCAN", "program": "our DFT code", "known_error": "In our tests on 74 crystals, 83 quadrupole couplings of various elements lay typically 10% from the measured ones, and within 25% four times in five, though small ones can be far off."}, "notes": ["The gradients are for atoms at rest. Vzz is the tensor's principal value of largest size. A coupling is the size of eQVzz/h, for the isotope's tabulated quadrupole moment Q (Stone, IAEA, INDC(NDS)-0833, 2021). A site's number counts its element's sites in the structure's order.", "The gradient at Pd is what is left of large parts that cancel. In our repeats of gradients over 0.3 × 10²¹ V/m² that passed our other checks, our DFT code's and VASP's sizes differed by over a quarter at 3 of 36 sites of Pd and 12 of 55 of Pt."], "caution": "Some of these results are doubtful; see the notes after them.", "structure": {"cell": {"a": 7.345, "b": 4.217, "c": 11.051, "beta": 103.15}, "sites": [["Sr", "2e", 0.2277, 0.25, 0.0699], ["Sr", "2e", 0.2609, 0.25, 0.4331], ["Sr", "2e", 0.7556, 0.25, 0.2466], ["Pd", "2e", 0.9296, 0.25, 0.7791], ["Cu", "2e", 0.5691, 0.25, 0.7186]], "relaxed_in": "r²SCAN", "starting_structure": "a calculated one from the Alexandria database"}, "values": {"sites": {"Sr1": {"Vzz_1e21_V_per_m2": 2.72, "asymmetry": 0.31, "isotope": "87Sr", "quadrupole_coupling_size_MHz": 20.1, "highest_NQR_line_MHz": 3.32}, "Sr2": {"Vzz_1e21_V_per_m2": 2.71, "asymmetry": 0.06, "isotope": "87Sr", "quadrupole_coupling_size_MHz": 20.0, "highest_NQR_line_MHz": 3.33}, "Sr3": {"Vzz_1e21_V_per_m2": 6.76, "asymmetry": 0.38, "isotope": "87Sr", "quadrupole_coupling_size_MHz": 49.8, "highest_NQR_line_MHz": 8.21}, "Pd": {"Vzz_1e21_V_per_m2": -5.1, "asymmetry": 0.85, "isotope": "105Pd", "quadrupole_coupling_size_MHz": 81.4, "highest_NQR_line_MHz": 22.1}, "Cu": {"Vzz_1e21_V_per_m2": -3.57, "asymmetry": 0.28, "Vzz_axis": "towards a neighbouring Pd", "isotope": "63Cu", "quadrupole_coupling_size_MHz": 19.0, "highest_NQR_line_MHz": 9.62}}}, "ground_state": {"method": "r²SCAN", "program": "our DFT code", "energy_above_hull_meV_per_atom": 57, "magnetic_order": "none"}, "notes_on_the_results": {"notes": ["By Löwdin's projections, Cu's d orbitals hold 9.79 electrons, and dxy + dx²−y² − (dxz + dyz)/2 − dz² is +0.01, with z along the axis of Vzz. These counts move charge from anions to cations, so they compare only between sites with like neighbours, and to about 0.03 electron. A positive imbalance makes Vzz more positive, but uneven p orbitals, which aren't counted, often outweigh it.", "At Sr1, Sr2, Sr3 and Pd, a coarser mesh of k-points may change the gradient by up to a quarter, or by 0.04 × 10²¹ V/m² where it is small.", "Where the asymmetry is near 1, Vzz's sign and axis say little."]}, "run_times": {"this_property": ["Our DFT code, r²SCAN single point with electric field gradients, 2 runs (10 atoms): 26 s (594 k-points) and 51 s (1,144 k-points) on 16 vCPUs (AMD EPYC).", "Our DFT code, r²SCAN single point (10 atoms, 294 k-points): 18 s on 16 vCPUs (AMD EPYC).", "Together these used 25 vCPU-minutes."]}}